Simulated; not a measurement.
{"formula": "Sr2RhSnO6", "space_group": "P2_1/c", "property": "magnetic ground state among collinear orders", "method": {"name": "r²SCAN", "program": "dft", "known_error": "On insulators without a U in our tests, it told rightly whether a magnet has a net moment or is an antiferromagnet in 124 of 135, missed measured ordered moments by 0.4 μB on average, and gave an order to 9 of 22 that really have none. Its competing phases and elements may have used one too. Put on one zero, their energies agreed within 0.13 meV per atom in nine of ten, but about one magnetic run in fifty ended in another state."}, "notes": ["The moments are spins alone, and a site's is that within a sphere whose radius is about 0.4 of its atom's shortest bond. That holds only a third to three quarters of a 4d or 5d ion's spin.", "A label such as O1 counts that element's sites, in the structure's order.", "The values with spin–orbit coupling rest on a further run, with no atom moved and the spins started along c. All the others leave it out.", "The magnetic orders were compared without spin–orbit coupling, which is strong on Rh, and can change which is lowest."], "caution": "Some of these results are doubtful; see the notes after them.", "structure": {"cell": {"a": 5.66, "b": 5.637, "c": 9.79, "beta": 125.53}, "sites": [["Sr", "4e", 0.2453, 0.0278, 0.7499], ["Rh", "2a", 0, 0, 0], ["Sn", "2d", 0.5, 0, 0.5], ["O", "4e", 0.1787, 0.2189, 0.4692], ["O", "4e", 0.2484, 0.7153, 0.4642], ["O", "4e", 0.3097, 0.0087, 0.2461]], "relaxed_in": "r²SCAN", "starting_structure": "a calculated one from the Alexandria database"}, "values": {"magnetic_order": "antiferromagnetic", "kind_of_order_is_decided_in_this_method": true, "net_moment_μB_per_formula_unit": 0.0, "site_moments_μB": {"Rh": [0.48, -0.48], "O1": [0.07, -0.07], "O3": [0.06, -0.06]}, "with_spin_orbit": {"sizes_of_spin_moments_μB": {"Rh": 0.47}}, "without_it_on_the_same_k_points": {"sizes_of_spin_moments_μB": {"Rh": 0.48}}, "list_of_orders": [{"order": "the ground state's order (spins opposed in half of the Rh–Rh pairs at 5.64 Å)", "energy_meV_per_magnetic_atom": -1.5}, {"order": "parallel spins", "energy_meV_per_magnetic_atom": 0}, {"order": "spins opposed in 1/3 of the Rh–Rh pairs at 5.64 Å", "energy_meV_per_magnetic_atom": 2.0}, {"order": "spins opposed in 2/3 of the Rh–Rh pairs at 5.64 Å", "energy_meV_per_magnetic_atom": 5.4}]}, "ground_state": {"method": "r²SCAN", "program": "dft", "energy_above_hull_meV_per_atom": 43}, "notes_on_the_results": {"notes": ["By their coarse meshes of k-points, the list's energies can be several meV off.", "Spins are opposed in half of the Rh–Rh pairs at 5.64 Å and in all at 7.97 Å. The spins form alternating (100) layers, 4.6 Å apart.", "This is the lowest state found from nine collinear starts. The list's distances and energies, per Rh, are from rougher runs with fewer k-points, on the structure relaxed from parallel spins. With the full k-points, and relaxed only where that promised a gain, this state lies 1.7 meV per Rh below parallel spins. Relaxing this order promised next to no gain, so its structure is the one to which the parallel start relaxed. The list leaves out further states, from +4.0 up.", "The ground state's band edges weren't searched for again with spin–orbit coupling, so its gap with that may be too wide.", "Without a U, the gap in r²SCAN of a compound with moments on an open d shell can be several times too narrow."]}}